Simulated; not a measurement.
{"formula": "MnAlCr2Se6", "space_group": "R3", "property": "phonon spectrum", "method": {"name": "harmonic phonons by finite displacements in r²SCAN", "program": "The DFT code for the forces and phonopy 4.13 for the dynamical matrices, with our own scripts for the force constants, their interpolation and the sums", "known_error": "In our tests on crystals that r²SCAN makes magnetic metals, the highest optical frequency at Γ, without any longitudinal shift, was typically 4% from the measured one and at worst 19% (12 crystals), but it gave a stable ferromagnet (hcp Co) a large imaginary mode in two programs. Those tests had phonopy's usual interpolation, and not this one, which hasn't been tested against measurement. It's least sure for the softest sound waves, which it can make too stiff or too soft, and so for the displacements, above all in layers, chains or molecules."}, "notes": ["The force constants are from frozen waves at 4 distinct wavevectors, on a superlattice that is at least 12 Å across.", "The electrons are smeared by 0.15 eV, which weakens any anomaly that comes from the Fermi surface.", "The sums over the modes are given whether or not the crystal survives to each temperature, and leave out anharmonicity, thermal expansion, the electrons' part and the spins' part.", "The k-points can move a metal's low modes far: in our tests a denser mesh raised one by half in one metal, and made a large imaginary one real in another.", "An instability that the Fermi surface causes between the calculated wavevectors could be missed, as could a weak one to a uniform strain.", "The Debye temperature is that of a Debye spectrum with the same mean frequency, and can lie far from the usual one, which rests on the sound waves.", "Wavevectors q are in the reciprocal axes of the conventional cell.", "The remaining notes are on the crystal's structure and ground state.", "Without a U, r²SCAN can turn an insulating sulfide or selenide with moments into a metal, as r²SCAN did GaV₄S₈ in our tests, though most such metals had no gap in HSE06 either.", "r²SCAN can give a metal moments that are too large, or that the real one lacks, and can choose the wrong order."], "caution": "The crystal's structure or ground state is in some doubt; see the notes after the results.", "values": {"has_imaginary_modes": false, "highest_frequency_cm-1": 279, "optical_frequencies_at_gamma_cm-1": [102, 102, 109, 121, 121, 123, 130, 132, 132, 150, 150, 170, 170, 184, 188, 204, 209, 209, 224, 233, 233, 233, 252, 252, 272, 274, 274], "frequencies_at_zone_boundary_cm-1": {"q = (0, 1/2, 1)": [61, 79, 88, 91, 96, 99, 108, 112, 114, 126, 127, 132, 139, 147, 163, 173, 178, 190, 199, 212, 213, 225, 232, 236, 243, 248, 253, 266, 276, 279], "q = (0, 0, 3/2)": [63, 63, 77, 77, 95, 102, 118, 128, 128, 131, 131, 131, 158, 158, 167, 167, 167, 172, 210, 210, 210, 218, 240, 240, 247, 247, 250, 258, 264, 264], "q = (1/2, 0, 1/2)": [68, 71, 76, 85, 99, 100, 113, 117, 126, 131, 139, 141, 152, 156, 160, 160, 170, 174, 204, 210, 218, 227, 233, 238, 243, 248, 253, 258, 266, 273]}, "dispersion_cm-1": {"(ζ, 0, 0)": {"ζ = 0": [0, 0, 0, 102, 102, 109, 121, 121, 123, 130, 132, 132, 150, 150, 170, 170, 184, 188, 204, 209, 209, 224, 233, 233, 233, 252, 252, 272, 274, 274], "ζ = 3/4*": [57, 62, 84, 93, 99, 103, 110, 117, 120, 130, 134, 138, 149, 152, 160, 168, 170, 181, 206, 209, 217, 224, 236, 242, 244, 247, 249, 259, 268, 270], "ζ = 3/2": [61, 79, 88, 91, 96, 99, 108, 112, 114, 126, 127, 132, 139, 147, 163, 173, 178, 190, 199, 212, 213, 225, 232, 236, 243, 248, 253, 266, 276, 279]}, "(ζ, ζ, 0)": {"ζ = 0": [0, 0, 0, 102, 102, 109, 121, 121, 123, 130, 132, 132, 150, 150, 170, 170, 184, 188, 204, 209, 209, 224, 233, 233, 233, 252, 252, 272, 274, 274], "ζ = 1/3*": [70, 74, 83, 89, 94, 99, 102, 110, 123, 133, 137, 141, 143, 152, 154, 170, 177, 182, 203, 211, 215, 226, 231, 239, 244, 246, 249, 265, 270, 276], "ζ = 1/2": [61, 79, 88, 91, 96, 99, 108, 112, 114, 126, 127, 132, 139, 147, 163, 173, 178, 190, 199, 212, 213, 225, 232, 236, 243, 248, 253, 266, 276, 279]}, "(0, 0, ζ)": {"ζ = 0": [0, 0, 0, 102, 102, 109, 121, 121, 123, 130, 132, 132, 150, 150, 170, 170, 184, 188, 204, 209, 209, 224, 233, 233, 233, 252, 252, 272, 274, 274], "ζ = 3/4*": [33, 40, 64, 99, 103, 103, 112, 112, 114, 136, 137, 148, 154, 155, 164, 167, 170, 186, 204, 207, 217, 225, 228, 238, 239, 249, 251, 266, 269, 270], "ζ = 3/2": [63, 63, 77, 77, 95, 102, 118, 128, 128, 131, 131, 131, 158, 158, 167, 167, 167, 172, 210, 210, 210, 218, 240, 240, 247, 247, 250, 258, 264, 264]}}, "density_of_states": {"bin_width_cm-1": 20, "percent_of_modes": [0, 1, 2, 5, 9, 10, 11, 9, 9, 3, 10, 9, 11, 9]}, "mean_frequency_cm-1": 170, "mean_frequency_by_element_cm-1": {"Mn": 174, "Al": 232, "Cr": 206, "Se": 147}, "debye_temperature_of_the_mean_frequency_K": 326, "widest_gap_cm-1": 9, "branch_groups": [{"branches": 18, "range_cm-1": [0, 190], "kinetic_energy_percent": {"Se": 80}}, {"branches": 12, "range_cm-1": [199, 279], "kinetic_energy_percent": {"Cr": 36, "Se": 30, "Al": 20, "Mn": 14}}], "zero_point_energy_meV_per_atom": 31.6, "vibrational_free_energy_meV_per_atom": {"50 K": 31, "100 K": 28, "200 K": 9, "298 K": -20, "600 K": -152, "1000 K": -386}, "vibrational_entropy_J_per_K_mol_atoms": {"50 K": 3.0, "100 K": 10.6, "200 K": 23.8, "298 K": 32.9, "600 K": 49.7, "1000 K": 62.3}, "isochoric_heat_capacity_J_per_K_mol_atoms": {"50 K": 6.6, "100 K": 15.5, "200 K": 21.8, "298 K": 23.4, "600 K": 24.6, "1000 K": 24.8}, "isochoric_specific_heat_at_298_K_J_per_g_K": 0.355, "mean_on_site_force_constant_N_per_m": {"Mn": 108, "Al": 91, "Cr": 142, "Se": 114}, "rms_displacement_along_one_axis_at_298_K_Å": {"Mn": 0.091, "Al": 0.099, "Cr": 0.083, "Se": 0.088}, "rms_displacement_along_one_axis_at_0_K_Å": {"Mn": 0.046, "Al": 0.056, "Cr": 0.043, "Se": 0.042}, "rms_displacement_by_axis_at_298_K_Å": {"Mn": {"c": 0.094, "perpendicular to c": 0.089}, "Al": {"c": 0.1, "perpendicular to c": 0.098}, "Cr": {"c": 0.087, "perpendicular to c": 0.082}, "Se": {"c": 0.093, "perpendicular to c": 0.086}}}, "structure": {"cell": {"a": 6.416, "c": 17.237}, "sites": [["Mn", "3a", 0, 0, 0], ["Al", "3a", 0, 0, 0.4972], ["Cr", "3a", 0, 0, 0.1917], ["Cr", "3a", 0, 0, 0.6899], ["Se", "9b", 0.0267, 0.669, 0.2615], ["Se", "9b", 0.0229, 0.3536, 0.7635]], "relaxed_in": "r²SCAN", "starting_structure": "a calculated one from the Alexandria database"}, "ground_state": {"method": "r²SCAN", "program": "dft", "energy_above_hull_meV_per_atom": 93, "magnetic_order": "ferromagnetic"}, "notes_on_the_results": {"notes": ["For the interpolation, each force constant is shared among its pair's periodic images, with weights that fall as the seventh power of their distance, and the shares are then adjusted to meet Born and Huang's conditions of rotational invariance and zero stress. That leaves the modes at the superlattice's own wavevectors as they were calculated.", "The zone's boundary is listed only where a wave doubles the cell. The softest mode there has 74% of its kinetic energy on Se and 15% on Cr. Se moves furthest.", "The forces are those of its calculated ferromagnetic order at 0 K.", "The dispersion's lines are in the reciprocal axes of the conventional cell, and run from Γ up to the wave that doubles the primitive cell. A point with * is interpolated, which is least sure for the lowest branches, and can make a real mode imaginary, or an imaginary one real.", "The remaining notes are on the crystal's structure and ground state.", "The Mn ions lie on a symmetry axis and, by a rough count from the net moment, may have their d level partly filled, and no run started from a Jahn–Teller distortion that alternates from ion to ion. So r²SCAN could have missed a gap that needs such a distortion, or an order of the orbitals or charges."]}, "run_times": {"this_property": ["r²SCAN single point, 93 runs (spin-polarised): from 32 s (10 atoms, 288 k-points) to 4.6 min (20 atoms, 144 k-points) on 16 vCPUs, summing to 2.2 h.", "phonopy, phonon spectrum and thermal properties from given force constants (10 atoms): 2 s on 4 vCPUs (AMD EPYC).", "phonopy, phonon spectrum and thermal properties from given force constants (10 atoms): 3 s on 1 vCPU (Intel Xeon).", "phonopy, phonon density of states from given force constants (10 atoms): 1 s on 1 vCPU (Intel Xeon).", "phonopy, phonon dispersion from given force constants (10 atoms): 1 s on 1 vCPU (Intel Xeon).", "Together these used 35 vCPU-hours."]}}